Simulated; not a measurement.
{"formula": "YCo2AsN", "space_group": "Cmcm", "property": "orbital make-up of the electronic states", "method": {"name": "r²SCAN, with Löwdin's projections of the states", "program": "our DFT code", "known_error": "In our tests on 61 crystals, our DFT code and VASP agreed within 0.05 eV on a centre and 1 point on a share nine times in ten, but another choice of orbitals often changes a share by 10 to 60% of itself, and typically moves a centre by 0.1 eV, or by 0.3 for an early metal's d and 0.7 for a metal's p."}, "notes": ["Our DFT code projects the states on free atoms' orbitals, made orthogonal by Löwdin's method, and our own script averages over energy, so counts and shares are approximate.", "A shell's centre is the mean energy of the middle 80% of its filled states, over all its element's atoms, and its marks are the means around their 10% and 90% points. Its count includes its share of the bonds, so a formally empty shell has one too.", "What a shell has below the lowest energy that is counted, as in the 2s bands of N, O and F, is left out, so its count can be short.", "Energies are from the Fermi level, and states are counted down to −12 eV, or −17 for As 4s. A shell may have gaps between its marks, so its centre is a mean and needn't be a level. Weight in a distant band can pull a mark far out, and the centre too.", "Densities of states are of both spins, and are converged to about 5%, except beside narrow peaks and in dips. Those at the Fermi level are averaged over about 0.1 eV, so beside a steep edge they take in its tail.", "The rest of the states lies in shells that aren't named, such as most elements' outer s, or in no orbital, as between the atoms. Most metals' empty p shells aren't projected on, so their neighbours' counts and shares take in part of that weight.", "The d shell of Y is wide enough to take in part of the neighbours' states, so its weight in the filled states and at the Fermi level can be too high.", "The remaining notes are on the crystal's structure and ground state.", "r²SCAN can give a metal moments that are too large, or that the real one lacks, and can choose the wrong order.", "r²SCAN puts the magnetic metals Cr, Fe and Co too low in energy beside many of their compounds, so this crystal's energy above the hull may be too high."], "structure": {"cell": {"a": 3.537, "b": 11.062, "c": 6.804}, "sites": [["Y", "4c", 0, 0.4643, 0.25], ["Co", "8f", 0, 0.1633, 0.0503], ["As", "4c", 0, 0.735, 0.25], ["N", "4a", 0, 0, 0]], "relaxed_in": "r²SCAN", "starting_structure": "a guess, made by putting other elements into another crystal's structure, and relaxing or resizing it with learned potentials"}, "values": {"filled_shells": {"Y 4d": {"electrons_per_atom": 1.8, "centre_eV": -3.37, "lower_mark_eV": -6.2, "upper_mark_eV": -0.8}, "Co 3d": {"electrons_per_atom": 7.8, "centre_eV": -2.32, "lower_mark_eV": -5.0, "upper_mark_eV": -0.7}, "As 4s": {"electrons_per_atom": 1.5, "centre_eV": -12.71, "lower_mark_eV": -13.4, "upper_mark_eV": -9.4}, "As 4p": {"electrons_per_atom": 3.8, "centre_eV": -5.04, "lower_mark_eV": -6.8, "upper_mark_eV": -2.4}, "N 2p": {"electrons_per_atom": 4.2, "centre_eV": -4.83, "lower_mark_eV": -6.3, "upper_mark_eV": -1.9}}, "states_at_the_fermi_level_per_eV_per_atom": 0.52, "mean_states_per_eV_per_atom_in_ranges_from_the_fermi_level": {"−1.5 to 0 eV": 0.85, "−0.3 to 0 eV": 0.55, "0 to 0.3 eV": 0.56, "0 to 1.5 eV": 0.57}, "shares_at_the_fermi_level_percent": {"Co 3d": 71, "Y 4d": 8, "N 2p": 8, "As 4p": 8, "As 4s": 1, "the rest": 4}, "states_at_the_fermi_level_per_eV_per_atom_of_its_element": {"Y 4d": 0.22, "Co 3d": 0.92, "As 4s": 0.023, "As 4p": 0.2, "N 2p": 0.21}}, "ground_state": {"method": "r²SCAN", "program": "our DFT code", "energy_above_hull_meV_per_atom": 83, "magnetic_order": "antiferromagnetic"}, "notes_on_the_results": {"notes": ["Within 1.5 eV of the Fermi level the density of states, per eV and atom and averaged over about 0.1 eV, is highest (1.44) at −1.20 eV. It stays above half of that from −2.28 to −0.73 eV, which reaches beyond those 1.5 eV. Within 1.5 eV of the Fermi level it is lowest (0.40) at the upper end of that range."]}, "run_times": {"this_property": ["Our DFT code, r²SCAN single point with density of states (10 atoms, 605 k-points, 3,610-point k-mesh for the density of states, spin-polarised): 1.9 min on 16 vCPUs (AMD EPYC)."]}}